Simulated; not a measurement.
{"formula": "YAg2SnS4", "space_group": "P2/m", "property": "orbital make-up of the electronic states", "method": {"name": "r²SCAN, with Löwdin's projections of the states", "program": "our DFT code", "known_error": "In our tests on 61 crystals, our DFT code and VASP agreed within 0.05 eV on a centre and 1 point on a share nine times in ten, but another choice of orbitals often changes a share by 10 to 60% of itself, and typically moves a centre by 0.1 eV, or by 0.3 for an early metal's d and 0.7 for a metal's p."}, "notes": ["Our DFT code projects the states on free atoms' orbitals, made orthogonal by Löwdin's method, and our own script averages over energy, so counts and shares are approximate.", "A shell's centre is the mean energy of the middle 80% of its filled states, over all its element's atoms, and its marks are the means around their 10% and 90% points. Its count includes its share of the bonds, so a formally empty shell has one too.", "Energies are from the Fermi level, and states are counted down to −12 eV, or −17 for Y 4d, Sn 5s, Sn 5p and S 3p. A shell may have gaps between its marks, so its centre is a mean and needn't be a level. Weight in a distant band can pull a mark far out, and the centre too.", "Densities of states are of both spins, and are converged to about 5%, except beside narrow peaks and in dips. Those at the Fermi level are averaged over about 0.1 eV, so beside a steep edge they take in its tail.", "The rest of the states lies in shells that aren't named, such as most elements' outer s, or in no orbital, as between the atoms. Most metals' empty p shells aren't projected on, so their neighbours' counts and shares take in part of that weight.", "The d shell of Y is wide enough to take in part of the neighbours' states, so its weight in the filled states and at the Fermi level can be too high.", "These states are calculated without spin–orbit coupling, which would split Sn 5p."], "structure": {"cell": {"a": 6.617, "b": 3.937, "c": 6.882, "beta": 110.5}, "sites": [["Ag", "1a", 0, 0, 0], ["Ag", "1f", 0, 0.5, 0.5], ["Y", "1e", 0.5, 0.5, 0], ["Sn", "1g", 0.5, 0, 0.5], ["S", "2m", 0.2586, 0, 0.7484], ["S", "2n", 0.252, 0.5, 0.2495]], "relaxed_in": "r²SCAN", "starting_structure": "a calculated one from the Alexandria database"}, "values": {"filled_shells": {"Ag 4d": {"electrons_per_atom": 9.8, "centre_eV": -3.72, "lower_mark_eV": -4.9, "upper_mark_eV": -2.0}, "Y 4d": {"electrons_per_atom": 1.8, "centre_eV": null, "lower_mark_eV": null, "upper_mark_eV": -1.4}, "Sn 5s": {"electrons_per_atom": 1.6, "centre_eV": -6.43, "lower_mark_eV": -11.5, "upper_mark_eV": -0.7}, "Sn 5p": {"electrons_per_atom": 1.8, "centre_eV": null, "lower_mark_eV": null, "upper_mark_eV": -2.1}, "S 3p": {"electrons_per_atom": 4.8, "centre_eV": -3.48, "lower_mark_eV": -5.6, "upper_mark_eV": -1.4}}, "states_at_the_fermi_level_per_eV_per_atom": 0.16, "mean_states_per_eV_per_atom_in_ranges_from_the_fermi_level": {"−1.5 to 0 eV": 0.37, "−0.3 to 0 eV": 0.16, "0 to 0.3 eV": 0.18, "0 to 1.5 eV": 0.083}, "shares_at_the_fermi_level_percent": {"S 3p": 46, "Sn 5s": 27, "Y 4d": 9, "Ag 4d": 7, "Sn 5p": 3, "the rest": 8}, "states_at_the_fermi_level_per_eV_per_atom_of_its_element": {"Ag 4d": 0.042, "Y 4d": 0.11, "Sn 5s": 0.35, "Sn 5p": 0.042, "S 3p": 0.15}}, "ground_state": {"method": "r²SCAN", "program": "our DFT code", "energy_above_hull_meV_per_atom": 45, "magnetic_order": "none"}, "notes_on_the_results": {"notes": ["Part of Y 4d lies far down, among the s bands, which pull its lower mark down to −13.2 eV, and can pull its centre too, which comes out at −4.73 eV, so neither is given as a value.", "Part of Sn 5p lies far down, among the s bands, which pull its lower mark down to −13.4 eV, and can pull its centre too, which comes out at −6.09 eV, so neither is given as a value.", "Within 1.5 eV of the Fermi level the density of states, per eV and atom and averaged over about 0.1 eV, is highest (0.89) at −1.35 eV. Unaveraged, it is under 0.002, as in a gap or a very light band, from about +0.89 to +1.69 eV."]}, "run_times": {"this_property": ["Our DFT code, r²SCAN single point with density of states (8 atoms, 324 k-points, 1,870-point k-mesh for the density of states): 26 s on 16 vCPUs (AMD EPYC)."]}}